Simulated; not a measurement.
{"property": "segregation of a dopant, solute or vacancy to a planar fault", "host": "Ru", "host_structure": "fcc", "fault": "coherent twin boundary on (1 1 1)", "guest": "Ni on a site of Ru", "series": ["Guests on sites of Ru at the coherent twin boundary on (1 1 1) in fcc Ru"], "definition": "A segregation energy is that of the cell with the guest at a site, less that with it at the reference, 8.7 Å from the fault's middle. A negative one means that the fault binds the guest.", "method": "r²SCAN, with plane waves and PAW, in a fixed periodic cell of 192 sites, in which the faults lie 17 Å apart and the guest 9.3 Å from its images. The learned potential PET-MAD, which knows no charge, relaxed 15 starts, with the guest or its neighbours pushed off each site. r²SCAN relaxed every atom, from each ideal site, keeping each start's symmetry. The plane waves faded out smoothly about a cutoff of 480 eV, with Gaussian smearing of 0.2 eV, and energies are taken to zero width. It was relaxed on 4×4×1 k-points, and its energy is on 7×7×2. The DFT code's search for lower electronic states ran on each final structure, on the coarser mesh, and included magnetic ones. PBEsol and RPBE repeated the main sites as single points on r²SCAN's structures, at 360 and 360 eV. The structures were scaled by 0.996 for PBEsol and 1.012 for RPBE, which brings the pure host to that functional's own volume. There is no spin–orbit coupling, and no vibration or temperature. Neighbours are listed out to 3.27 Å, or to 1.22 times the nearest one's distance if that is more.", "known_errors": "No segregation energy has been checked directly. The changes that they imply in an intrinsic fault's energy missed their check against four measured alloys of Cu and Ag, with 5 to 10% of solute: all fell, as measured, but the median error was 75% (8 mJ/m²), and the three of Cu fell too far. Wider or longer cells, or denser k-meshes, moved the energies of ten substitutional solutes in nonmagnetic elemental metals by 0.005 eV (5%) on average, and at most by 0.02. Larger cells weren't tried in compounds. A search with three times the starts and no symmetry changed one of 13 cases drawn at random, none of them an interstitial, by over 0.01 eV. That was Ni in TiN, by 0.06, which can leave its site in several directions. A metal's expansion is an estimate, corrected by the finer mesh's stress and a guessed stiffness, and can differ by 0.05 Å from its relaxed structure's.", "segregation_energy_on_the_site_nearest_the_fault's_middle_eV": {"r2SCAN": 0.08, "PBEsol": 0.067, "RPBE": 0.082}, "agreement": "The methods agree on the sign. They span 0.015, or 20% of their mean size.", "lowest_site_near_the_fault": {"height_ang": -4.36, "segregation_energy_eV": {"r2SCAN": -0.061, "PBEsol": -0.062, "RPBE": -0.056}}, "sites": [{"height_ang": 0.0, "segregation_energy_eV": {"r2SCAN": 0.08, "PBEsol": 0.067, "RPBE": 0.082}, "r2SCAN": {"without_the_guest": {"stacking": "hexagonal", "neighbours_ang": "6 Ru at 2.638, 6 Ru at 2.677", "bader_charge_e": 0.01}, "neighbours_ang": "12 Ru at 2.655", "move_off_the_site_ang": 0.0, "bader_charge_e": 0.02, "segregation_on_the_coarser_mesh_eV": 0.1}}, {"height_ang": -2.14, "segregation_energy_eV": {"r2SCAN": 0.067, "PBEsol": 0.064, "RPBE": 0.067}, "r2SCAN": {"without_the_guest": {"stacking": "cubic", "neighbours_ang": "3 Ru at 2.638, 6 Ru at 2.677, 3 Ru at 2.709", "bader_charge_e": 0.0}, "neighbours_ang": "3 Ru at 2.632, 3 Ru at 2.675, 6 Ru at 2.682", "move_off_the_site_ang": 0.02, "bader_charge_e": 0.02, "segregation_on_the_coarser_mesh_eV": 0.078}}, {"height_ang": -4.36, "segregation_energy_eV": {"r2SCAN": -0.061, "PBEsol": -0.062, "RPBE": -0.056}, "r2SCAN": {"without_the_guest": {"stacking": "cubic", "neighbours_ang": "3 Ru at 2.661, 6 Ru at 2.677, 3 Ru at 2.709", "bader_charge_e": -0.01}, "neighbours_ang": "3 Ru at 2.661, 6 Ru at 2.675, 3 Ru at 2.690", "move_off_the_site_ang": 0.01, "bader_charge_e": 0.02, "segregation_on_the_coarser_mesh_eV": -0.051}}, {"height_ang": -6.53, "segregation_energy_eV": {"r2SCAN": 0.014}, "r2SCAN": {"without_the_guest": {"stacking": "cubic", "neighbours_ang": "3 Ru at 2.661, 6 Ru at 2.677, 3 Ru at 2.682", "bader_charge_e": 0.01}, "neighbours_ang": "3 Ru at 2.650, 3 Ru at 2.664, 6 Ru at 2.675", "move_off_the_site_ang": 0.01, "bader_charge_e": 0.02, "segregation_on_the_coarser_mesh_eV": 0.009}}, {"height_ang": -8.72, "role": "the reference", "stands_at_eV": 0.0, "r2SCAN": {"without_the_guest": {"stacking": "cubic", "neighbours_ang": "6 Ru at 2.677, 6 Ru at 2.682", "bader_charge_e": 0.0}, "neighbours_ang": "12 Ru at 2.672", "move_off_the_site_ang": 0.0, "bader_charge_e": 0.02}}], "change_in_the_fault's_energy_for_each_percent_of_those_sites_mJ_per_m2": {"about": "It's an estimate for dilute guests spread at random, with no segregation. One part sums the energies on the 5 atomic planes of Ru nearest the fault, and is uncertain by about 1.8, from the reference alone. The other is from the fault's own stress, as each per cent changes the lattice by −0.061%, taken as alike along all axes.", "r2SCAN": 4.7, "its_parts": {"from_the_sites": 2.4, "from_the_lattice": 2.3}}, "relaxation_volume_at_the_reference_from_the_cell's_pressure_r2SCAN_ang3": -2.5, "clean_fault_r2SCAN": {"energy_mJ_per_m2": -252, "expansion_along_the_normal_ang": -0.04, "volume_for_each_site_ang3": 13.53}, "perfect_crystal_r2SCAN": {"space_group": "Fm-3m (225)", "unstrained_cell_to_which_the_indices_refer": {"a_ang": 3.786, "b_ang": 3.786, "c_ang": 3.786, "alpha": 90.0, "beta": 90.0, "gamma": 90.0}, "bulk_modulus_at_fixed_shape_and_sites_GPa": 332}, "structures_r2SCAN": {"about": "The atoms are those nearest the guest, in Å from it, with z along the fault's normal.", "cell_ang": [[8.031, -4.636, 0.0], [0.0, 9.273, 0.0], [0.0, 0.0, 34.883]], "at_a_height_of_0.0_ang": ["Ni 0.000 0.000 0.000", "Ru 1.326 2.299 0.000", "Ru 2.654 -0.001 0.000", "Ru -1.328 -2.298 0.000", "Ru 1.328 -2.298 0.000", "Ru -2.654 -0.001 0.000", "Ru -1.326 2.299 0.000", "Ru -1.341 0.774 -2.158", "Ru -1.341 0.774 2.158", "Ru 0.000 -1.548 -2.158", "Ru 0.000 -1.548 2.158", "Ru 1.341 0.774 -2.158", "Ru 1.341 0.774 2.158", "Ru -2.676 -1.545 -2.133", "Ru -2.676 -1.545 2.133", "Ru 2.676 -1.545 -2.133", "Ru 2.676 -1.545 2.133", "Ru 0.000 3.090 -2.133", "Ru 0.000 3.090 2.133", "Ru 4.012 0.771 -2.131", "Ru 4.012 0.771 2.131", "Ru -2.674 3.089 -2.131", "Ru -2.674 3.089 2.131", "Ru -1.338 -3.860 -2.131", "Ru -1.338 -3.860 2.131", "Ru 1.338 -3.860 -2.131", "Ru 1.338 -3.860 2.131", "Ru 2.674 3.089 -2.131", "Ru 2.674 3.089 2.131", "Ru -4.012 0.771 -2.131"], "at_the_reference": ["Ni 0.000 0.000 0.000", "Ru 1.335 0.771 -2.181", "Ru -1.335 -0.771 2.181", "Ru 1.335 -0.771 2.181", "Ru 0.000 -1.541 -2.181", "Ru 0.000 1.541 2.181", "Ru -1.335 0.771 -2.181", "Ru 1.337 2.316 0.000", "Ru 2.674 0.000 0.000", "Ru -1.337 -2.316 0.000", "Ru 1.337 -2.316 0.000", "Ru -2.674 0.000 0.000", "Ru -1.337 2.316 0.000", "Ru 2.672 1.543 2.184", "Ru -2.672 -1.543 -2.184", "Ru 0.000 -3.085 2.184", "Ru 2.672 -1.543 -2.184", "Ru -2.672 1.543 2.184", "Ru 0.000 3.085 -2.184", "Ru 1.337 0.772 4.352", "Ru -1.337 -0.772 -4.352", "Ru 0.000 -1.544 4.352", "Ru 1.337 -0.772 -4.352", "Ru -1.337 0.772 4.352", "Ru 0.000 1.544 -4.352", "Ru 4.015 2.318 0.000", "Ru 0.000 4.636 0.000", "Ru 4.015 -2.318 0.000", "Ru -4.015 -0.770 2.191", "Ru 2.674 3.092 -2.191"]}, "run_times": ["r²SCAN relaxation of the perfect crystal, in the DFT code (1 atoms): 14 s on 8 vCPUs (AMD EPYC).", "r²SCAN relaxation of a fault, with single points of it and of the perfect crystal, in the DFT code (16 atoms): 452 s on 16 vCPUs (AMD EPYC).", "a search of a guest's sites and forms on the learned potential PET-MAD (192 atoms): 110 s on 16 vCPUs (AMD EPYC).", "r²SCAN runs of the wide cell without a guest, in the DFT code, 2 runs (192 atoms): 107 to 582 s each on 16 vCPUs (AMD EPYC).", "r²SCAN relaxation and single point of a guest at one site, in the DFT code, 4 runs (192 atoms): 1,340 to 5,285 s each on 32 vCPUs (AMD EPYC, Intel Xeon).", "r²SCAN relaxation and single point of a guest at one site, in the DFT code (192 atoms): 107 s on one H100.", "PBEsol search for the perfect crystal's volume, in the DFT code (1 atoms): 8 s on 8 vCPUs (AMD EPYC).", "PBEsol single points on r²SCAN's structures, in the DFT code, 4 runs (192 atoms): 1,125 to 2,642 s each on 16 vCPUs (Intel Xeon 6975P-C).", "RPBE search for the perfect crystal's volume, in the DFT code (1 atoms): 7 s on 8 vCPUs (AMD EPYC).", "RPBE single points on r²SCAN's structures, in the DFT code, 4 runs (192 atoms): 975 to 3,805 s each on 16 vCPUs (AMD EPYC, AMD EPYC 9755, Intel Xeon 6975P-C)."]}